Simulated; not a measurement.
{"formula": "CaSn2N2", "space_group": "R-3m", "property": "Mössbauer parameters", "of": {"nucleus": "119Sn"}, "method": {"name": "r²SCAN+rVV10", "program": "dft", "known_error": "In our tests its isomer shifts missed 27 measured ones by 0.12 mm/s on average, and its splittings were typically a quarter off, and too large for tin(II)."}, "notes": ["The parameters are for atoms at rest. Velocities are for the γ ray of 23.87 keV. The splitting has the sign of eQVzz, for the excited level's tabulated quadrupole moment Q of −132 mb (Stone, IAEA, INDC(NDS)-0833, 2021).", "The isomer shift is against CaSnO₃ or SnO₂, from the density at the nucleus by a straight line that is fitted to the measured shifts of 27 sites. How well it ranks similar crystals hasn't been tested.", "Spin–orbit coupling is left out, which can move the gradients at and beside Sn. In our tests it moved some heavy elements' by next to nothing, and Bi's in Bi₂Se₃ by over half.", "The remaining notes are on the crystal's structure and ground state.", "The gap in r²SCAN+rVV10 is typically 20 to 30% too narrow, by our tests."], "structure": {"cell": {"a": 3.344, "c": 28.279}, "sites": [["Ca", "3a", 0, 0, 0], ["Sn", "6c", 0, 0, 0.2356], ["N", "6c", 0, 0, 0.3873]], "relaxed_in": "r²SCAN+rVV10", "starting_structure": "a calculated one from the Alexandria database"}, "values": {"sites": {"Sn": {"isomer_shift_mm_per_s": 2.73, "quadrupole_splitting_mm_per_s": 1.65, "Vzz_1e21_V_per_m2": -19.9, "asymmetry": 0, "Vzz_axis": "along c"}}}, "ground_state": {"method": "r²SCAN+rVV10", "program": "dft", "energy_above_hull_meV_per_atom": 98, "magnetic_order": "none"}, "notes_on_the_results": {"notes": ["By Löwdin's projections, Sn's valence shell holds 1.55 s and 1.85 p electrons, of which the p orbital along the axis of Vzz holds 0.80 electrons, and the two across it 0.53 each on average. These counts move charge from anions to cations, so they compare only between sites with like neighbours, and to about 0.03 electron. In our tests such counts followed large changes of a gradient, but not always those of about 10%. In a few test crystals an s electron was worth about +3.6 mm/s of shift, and a p electron −0.4."]}, "run_times": {"this_property": ["r²SCAN+rVV10 single point with electric field gradients (5 atoms, 432 k-points): 7 s on 4 vCPUs (AMD EPYC).", "r²SCAN+rVV10 single point (5 atoms, 432 k-points): 7 s on 4 vCPUs (AMD EPYC).", "Together these used 56 vCPU-seconds."]}}